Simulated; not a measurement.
{"formula": "Li3NiCoMnO6", "space_group": "C2", "property": "the optical frequencies, with the atoms that move in each", "method": {"name": "lattice dynamics at Γ, starting from the crystal as relaxed in HSE06+D3", "program": "our DFT code", "run_in": "HSE06+D3", "as_run": ["Our DFT code calculated the vibrations at Γ by perturbation theory in HSE06+D3, for the relaxed crystal, in its magnetic order. The force constants come from a coarser k-mesh than usual, on which soft polar vibrations come out too soft."], "in_general": "The harmonic frequencies at the zone centre of the primitive cell are calculated in the ground state's own method and magnetic order, for a metal or an insulator. They leave out the longitudinal shift, anharmonicity and the rest of the zone, so they can't show that a crystal is stable. Against 15 or more crystals' measurements, r²SCAN's and HSE06's highest frequency was typically 2 or 3% off, more if soft. Our DFT code gives the force constants, or VASP the forces on displaced atoms, from which our own scripts take them. The scripts impose the crystal's symmetry and the acoustic sum rule, and find the modes.", "caveats": ["The real crystal has Ni, Co and Mn mixed on one site. This is an ordered model of it."]}, "notes": ["Our DFT code calculated the vibrations at Γ by perturbation theory in HSE06+D3, for the relaxed crystal, in its magnetic order. The force constants come from a coarser k-mesh than usual, on which soft polar vibrations come out too soft."], "structure": {"cell": {"a": 4.901, "b": 8.467, "c": 4.93, "beta": 109.49}, "sites": [["Li", "2a", 0, 0, 0], ["Li", "2a", 0, 0.3315, 0], ["Li", "2a", 0, 0.6693, 0], ["Ni", "2b", 0, 0.1664, 0.5], ["Co", "2b", 0, 0.8329, 0.5], ["Mn", "2b", 0, 0.4992, 0.5], ["O", "4c", 0.2224, 0.6646, 0.7279], ["O", "4c", 0.2458, 0.4902, 0.2759], ["O", "4c", 0.2509, 0.3439, 0.7259]], "relaxed_in": "HSE06+D3", "starting_structure": "a calculated one from the Materials Project"}, "values": {"lowest_optical_vibration_at_Γ_in_cm⁻¹": 197, "highest_vibration_at_Γ_without_the_longitudinal_shift_in_cm⁻¹": 649}, "notes_on_the_results": {"notes": ["Optical vibrations at Γ in cm⁻¹, each with the element that has the largest share of its kinetic energy: 197 (61% Ni), 229 (86% Li), 250 (92% Li), 273 (35% Li), 292 (67% Ni), 298 (63% Ni), 336 (68% Li), 349 (38% Li), 356 (44% Li), 365 (73% Li), 371 (78% Li), 407 (56% Li), 407 (53% Li), 425 (48% O), 432 (59% O), 439 (76% O), 446 (60% Li), 473 (52% O), 485 (87% O), 488 (84% O), 497 (78% O), 517 (77% O), 520 (67% O), 527 (87% O), 528 (85% O), 547 (93% O), 558 (92% O), 562 (98% O), 569 (79% O), 575 (88% O), 612 (99% O), 619 (43% O), 649 (100% O). In a polar crystal these are the transverse frequencies.", "Each element's frequency in cm⁻¹, if one of its atoms moved in every primitive cell, all in step, with the other atoms held, as a root mean square over sites and directions: Li 371, Ni 274, Co 383, Mn 381 and O 505. The root mean square of all the frequencies at Γ, with the three acoustic ones as zero, is 439 cm⁻¹."]}, "run_times": {"this_calculation": ["Our DFT code, HSE06+D3 DFPT Γ-point phonons with their ground state (24 atoms, 18 k-points, spin-polarised): 6.1 h on 16 vCPUs (Intel Xeon)."]}}